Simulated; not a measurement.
{"formula": "Sr4Nb2O9", "space_group": "P6_3/m", "property": "electronic permittivity and Born charges", "method": {"name": "HSE06 perturbation theory, with the ions held, on the structure from r²SCAN", "program": "dft", "known_error": "In our tests of HSE06 on 19 crystals without moments, the electronic permittivity was typically 2% from the measured one, and at worst 35% too low."}, "notes": ["The indices and the reflectance, at normal incidence, hold well below the gap and above the vibrations, and the polarisability is by Clausius and Mossotti's relation. A single permittivity is a mean over directions, and the single index and the reflectance follow from the mean electronic permittivity. The principal indices are listed lowest first, and the birefringence is their spread.", "Tensors have x along a and y in the plane of a and b, and a Born tensor is that of the atom at its site's listed position, with a row for each direction of the field. An element's sites are numbered in the structure's order.", "The structure's stability wasn't tested in HSE06.", "The remaining notes are on the crystal's structure and ground state.", "In a wide-gap oxide of Ti, V, Nb, Ta, Mo or W, the gap in r²SCAN is typically 0 to 15% below the measured edge of absorption, by our tests."], "structure": {"cell": {"a": 5.884, "c": 15.692}, "sites": [["Sr", "2a", 0, 0, 0.25], ["Sr", "2b", 0, 0, 0], ["Sr", "4f", "1/3", "2/3", 0.139], ["Nb", "4f", "1/3", "2/3", 0.6542], ["O", "6h", 0.448, 0.0375, 0.25], ["O", "12i", 0.0826, 0.3502, 0.6031]], "relaxed_in": "r²SCAN", "starting_structure": "a calculated one from the Alexandria database"}, "values": {"electronic_permittivity": 3.39, "refractive_index": 1.84, "principal_refractive_indices": [1.771, 1.877, 1.877], "birefringence": 0.106, "reflectance_below_the_gap": 0.088, "electronic_polarisability_Å3_per_formula_unit": 24.9, "electronic_permittivity_tensor": [[3.52, 0, 0], [0, 3.52, 0], [0, 0, 3.14]], "born_charges_e": [{"site": "Sr1", "mean": 2.44, "tensor": [[2.83, 0.02, 0], [-0.02, 2.83, 0], [0, 0, 1.66]]}, {"site": "Sr2", "mean": 2.98, "tensor": [[2.66, 0.29, 0], [-0.29, 2.66, 0], [0, 0, 3.63]]}, {"site": "Sr3", "mean": 2.5, "tensor": [[2.8, -0.13, 0], [0.13, 2.8, 0], [0, 0, 1.91]]}, {"site": "Nb", "mean": 4.92, "tensor": [[5.23, -0.02, 0], [0.02, 5.23, 0], [0, 0, 4.31]]}, {"site": "O1", "mean": -2.27, "tensor": [[-1.71, -0.32, 0], [-0.34, -2.89, 0], [0, 0, -2.22]]}, {"site": "O2", "mean": -2.24, "tensor": [[-1.75, -0.6, -0.16], [-0.58, -3.13, -0.9], [-0.16, -0.96, -1.84]]}]}, "ground_state": {"method": "r²SCAN", "program": "dft", "energy_above_hull_meV_per_atom": 0, "magnetic_order": "none"}, "run_times": {"this_property": ["HSE06 single point (30 atoms, 9 k-points): 16 s on 16 vCPUs (AMD EPYC).", "HSE06 DFPT permittivity and Born charges with their ground state (30 atoms, 9 k-points): 7.3 min on 16 vCPUs (AMD EPYC).", "Together these used 2.0 vCPU-hours."]}}